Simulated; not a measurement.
{"formula": "Ca2Pd(PO4)2", "space_group": "C2/m", "property": "band gap under pressure", "method": {"name": "r²SCAN, from cells of slightly less and more volume with the shape and atoms relaxed, at 0 K", "program": "dft", "known_error": "In our tests of r²SCAN on nine mostly stiff crystals without moments, the gap's dE/d ln V was on average 1.0 eV from the measured one and its dE/dP 7 meV per GPa, though a soft crystal's error per GPa can be many times that."}, "notes": ["The remaining notes are on the crystal's structure and ground state.", "In our tests on compounds of Rh, Ir, Pd, Pt or Au with oxygen or a halogen, the gap in r²SCAN was typically 30 to 50% narrower than HSE06's, which may itself be too wide."], "caution": "Some of these results are doubtful; see the notes after them.", "values": {"gap_slope_with_pressure_meV_per_GPa": 13.5, "gap_slope_with_log_volume_eV": -1.06, "least_direct_gap_slope_with_log_volume_eV": -1.02, "hydrostatic_bulk_modulus_GPa": 78.7}, "structure": {"cell": {"a": 11.203, "b": 5.095, "c": 6.298, "beta": 107.99}, "sites": [["Ca", "4i", 0.3349, 0, 0.2786], ["Pd", "2a", 0, 0, 0], ["P", "4i", 0.3465, 0, 0.7756], ["O", "4i", 0.2147, 0, 0.6108], ["O", "4i", 0.4478, 0, 0.6629], ["O", "8j", 0.1425, 0.258, 0.0656]], "relaxed_in": "r²SCAN", "starting_structure": "a calculated one, made by putting other elements into a structure from the Materials Project or the Crystallography Open Database and relaxing it with the learned potential PET-OMat"}, "ground_state": {"method": "r²SCAN", "program": "dft", "energy_above_hull_meV_per_atom": 37, "band_gap_eV": 2.01, "magnetic_order": "none"}, "notes_on_the_results": {"notes": ["With 2% less and more volume (steps of 0.02 in ln V), and the shape and atoms relaxed, the pressure changes by +1.65 and −1.49 GPa, which is a bulk modulus of 78.7 GPa. Each 1% of volume changes a by 0.25%, b by 0.22% and c by 0.48%, and the angles too.", "The r²SCAN gap changes by +22 meV when squeezed and by −21 meV when stretched, so dE/d ln V is −1.06 eV and dE/dP is 13.5 meV per GPa.", "The least direct gap changes by +21 meV when squeezed and by −20 meV when stretched, so its dE/d ln V is −1.02 eV and its dE/dP is 13.0 meV per GPa.", "In this method a strain lowers the structure's energy, so it is mechanically unstable, and these results are for it with its symmetry kept."]}, "run_times": {"this_property": ["r²SCAN relaxation in a fixed cell, 7 runs (13 atoms, 240 k-points): from 11 s (2 steps) to 20 s (5 steps) on 16 vCPUs (AMD EPYC), summing to 1.9 min.", "r²SCAN single point with band energies, 3 runs (13 atoms, bands at 70 k-points): from 17 s to 18 s (both of those: 50 k-points) on 4 vCPUs (AMD EPYC), summing to 53 s.", "Together these used 33 vCPU-minutes."]}}